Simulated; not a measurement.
{"formula": "YPdSb", "space_group": "F-43m", "property": "orbital make-up of the electronic states", "method": {"name": "r²SCAN, with Löwdin's projections of the states", "program": "our DFT code", "known_error": "In our tests on 61 crystals, our DFT code and VASP agreed within 0.05 eV on a centre and 1 point on a share nine times in ten, but another choice of orbitals often changes a share by 10 to 60% of itself, and typically moves a centre by 0.1 eV, or by 0.3 for an early metal's d and 0.7 for a metal's p."}, "notes": ["Our DFT code projects the states on free atoms' orbitals, made orthogonal by Löwdin's method, and our own script averages over energy, so counts and shares are approximate.", "A shell's centre is the mean energy of the middle 80% of its filled states, over all its element's atoms, and its marks are the means around their 10% and 90% points. Its count includes its share of the bonds, so a formally empty shell has one too.", "Energies are from the valence-band top, and states are counted down to −12 eV, or −17 for Y 4d, Sb 5s and Sb 5p. A shell may have gaps between its marks, so its centre is a mean and needn't be a level. Weight in a distant band can pull a mark far out, and the centre too.", "The shares of the highest filled and the lowest empty state are means over any states that are degenerate with them. Those within 0.3 eV can differ, since a flatter band nearby can outweigh that state.", "The rest of the states lies in shells that aren't named, such as most elements' outer s, or in no orbital, as between the atoms. Most metals' empty p shells aren't projected on, so their neighbours' counts and shares take in part of that weight.", "The d shell of Y is wide enough to take in part of the neighbours' states, so its weight in the filled states can be too high.", "These states are calculated without spin–orbit coupling, which would split Sb 5p."], "caution": "The crystal's structure or ground state is in some doubt; see the notes after the results.", "structure": {"cell": {"a": 6.575}, "sites": [["Y", "4a", 0, 0, 0], ["Pd", "4c", 0.25, 0.25, 0.25], ["Sb", "4b", 0.5, 0.5, 0.5]], "relaxed_in": "r²SCAN", "starting_structure": "a calculated one from the Materials Project"}, "values": {"filled_shells": {"Y 4d": {"electrons_per_atom": 2.0, "centre_eV": -2.91, "lower_mark_eV": null, "upper_mark_eV": -1.1}, "Pd 4d": {"electrons_per_atom": 9.3, "centre_eV": -3.83, "lower_mark_eV": -4.8, "upper_mark_eV": -2.4}, "Sb 5s": {"electrons_per_atom": 1.5, "centre_eV": -10.09, "lower_mark_eV": -10.5, "upper_mark_eV": -6.6}, "Sb 5p": {"electrons_per_atom": 3.8, "centre_eV": -3.21, "lower_mark_eV": -5.1, "upper_mark_eV": -1.3}}, "shares_within_0.3_eV_of_the_valence_band_top_percent": {"Y 4d": 58, "Sb 5p": 30, "Pd 4d": 6, "the rest": 6}, "shares_within_0.3_eV_of_the_conduction_band_bottom_percent": {"Y 4d": 59, "Pd 4d": 18, "Sb 5p": 16, "the rest": 7}, "shares_of_the_highest_filled_state_percent": {"Y 4d": 68, "Sb 5p": 23, "Pd 4d": 2, "the rest": 6}, "shares_of_the_lowest_empty_state_percent": {"Y 4d": 60, "Pd 4d": 20, "Sb 5p": 15, "the rest": 4}}, "ground_state": {"method": "r²SCAN", "program": "our DFT code", "energy_above_hull_meV_per_atom": 0, "magnetic_order": "none"}, "notes_on_the_results": {"notes": ["Part of Y 4d lies far down, among the s bands, which pull its lower mark down to −7.2 eV, so that isn't given as a value.", "The remaining notes are on the crystal's structure and ground state.", "Without spin–orbit coupling, a narrow gap in r²SCAN of a compound of Sb, Te, Hg or Tl can be too wide as well as too narrow."]}, "run_times": {"this_property": ["Our DFT code, r²SCAN single point with density of states (3 atoms, 8×8×8 k-mesh, 15×15×15 k-mesh for the density of states): 9 s on 4 vCPUs (AMD EPYC)."]}}